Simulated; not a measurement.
{"subject": "Segregation of N to the coincidence interface of Rh(111) with Si-terminated 3C-SiC(111)", "series": ["Guests at the coincidence interface of Rh(111) with Si-terminated 3C-SiC(111), in which the guest changes", "N at the interfaces of Rh (fcc), in which the other material or the faces that meet changes"], "method": "Plane-wave PAW r²SCAN, at a cutoff of 510 eV, with no spin–orbit coupling, zero-point energy or entropy. The periodic cell has 156 sites and one guest for every 0.75 nm² of the interface, 9.3 Å from its images. Its size is fixed, and its second interface, whose atoms are held, is 15.2 Å away across the Rh. The learned potential PET-MAD proposed forms at the interface from 49 starts. r²SCAN relaxed 7 of those forms, mostly the likeliest to be lowest. The perfect crystal, in a cell of 108 sites, was searched likewise. The starts had the guest both on sites and in holes, and an atom that it replaces goes to the perfect crystal. A guest beside a vacancy wasn't tried, and a large one may lie lower there. Nor was it tried on the sites of the SiC or inside that, where it may lie lower. Relaxations ran to 0.015 eV/Å, looser than the program's default, on 6 k-points with a Gaussian smearing of 0.25 eV. Each energy is a single point on 33 k-points, at a smearing of 0.15 eV, with a search for lower electronic states, extrapolated to no smearing. In those the program solves a few k-points and interpolates to the rest, which isn't its default, and the search's trials take a coarser mesh. The other cells' meshes are about as dense. The other methods are such single points on r²SCAN's lowest structures, scaled to their own volume of Rh: PBEsol (480 eV, lengths × 0.9943) and RPBE (480 eV, lengths × 1.0142). Neighbours are an element's atoms up to 1.25 times as far as its nearest. A segregation energy is a form's energy less that of the guest's lowest form in the perfect crystal, so a negative one means that the interface binds it. Whether the guest would dissolve or precipitate isn't tested.", "known_errors": "In our tests on 6 cases at interfaces, twice the area moved the lowest segregation energy by 0.04 eV on average (8% of the mean size, and at most 0.11 eV), and the change in the work of separation by 0.07 eV on average (8% of the mean size, and at most 0.18 eV). Harder searches on other potentials found a form over 0.05 eV lower, in the bulk or at the interface, in none of 20 random cases, and on the faces in 4 of 20. None of those tests had a compound wire or SiO2. ", "lab_check": "Too few measurements could be compared to pass or fail our segregation energies at interfaces. Against the only one, a loosely measured enthalpy at Al's interface with Al₂O₃, r²SCAN bound the guest too weakly, by 57% of the measured size.", "clean_interface": {"method": "r²SCAN", "surface_cells_of_wire_and_partner": [4, 3], "angle_between_their_shortest_lattice_vectors_deg": 30.0, "wire_strain_percent": 0, "partner_principal_strains_percent": [0.7, 0.7], "wire_thickness_A": 15.2, "partner_thickness_A": 10.2, "wire_atoms_in_a_full_layer": 12, "wire_atoms_added_at_the_interface": 0, "wires_outer_layers": [{"atoms": 12, "spacing_from_the_partners_first_layer_A": 2.18}], "pairs_across_the_interface": {"Rh-C": {"shortest_A": 2.6, "within_2.62_A": {"pairs_per_nm2": 4.0, "mean_A": 2.6}}, "Rh-Si": {"shortest_A": 2.37, "within_3.04_A": {"pairs_per_nm2": 24.0, "mean_A": 2.56}}}, "work_of_separation_J_m2": 4.39, "work_of_parting_one_layer_within_the_wire_J_m2": 3.78, "found_by": "learned potentials' searches over translations and the number of the wire's atoms, with the lowest forms relaxed in r²SCAN. The orientation and termination were chosen, and the interface was kept sharp."}, "in_the_perfect_crystal": [{"form": "interstitial", "r²SCAN": {"nearest_site_of_the_clean_cell_A": 1.9, "guest_to_neighbours_A": {"Rh": [2.0, 2.0, 2.0, 2.0, 2.0, 2.0]}, "guest_Voronoi_volume_A3": 8.0, "largest_move_of_the_host_A": 0.1, "guest_Bader_charge_e": -0.91}}, {"form": "interstitial", "r²SCAN": {"nearest_site_of_the_clean_cell_A": 1.64, "guest_to_neighbours_A": {"Rh": [1.86, 1.86, 1.86, 1.86]}, "guest_Voronoi_volume_A3": 9.7, "largest_move_of_the_host_A": 0.22, "guest_Bader_charge_e": -0.8, "above_the_lowest_eV": 0.11}}], "at_the_interface": [{"form": "interstitial, 2.4 Å from the plane", "such_places_per_nm2": 4.0, "r²SCAN": {"nearest_site_of_the_clean_cell_A": 1.43, "guest_to_neighbours_A": {"Rh": [1.88, 1.9, 1.9, 1.9]}, "guest_Voronoi_volume_A3": 9.8, "largest_move_of_the_host_A": 0.45, "guest_Bader_charge_e": -0.8, "segregation_energy_eV": -1.06}}, {"form": "interstitial, 0.3 Å from the plane", "such_places_per_nm2": 11.99, "r²SCAN": {"nearest_site_of_the_clean_cell_A": 1.51, "guest_to_neighbours_A": {"Si": [1.74], "Rh": [1.87, 1.91, 1.96]}, "guest_Voronoi_volume_A3": 9.6, "largest_move_of_the_host_A": 0.36, "guest_Bader_charge_e": -1.27, "segregation_energy_eV": -1.01}}, {"form": "interstitial, 0.3 Å from the plane", "such_places_per_nm2": 11.99, "r²SCAN": {"nearest_site_of_the_clean_cell_A": 1.52, "guest_to_neighbours_A": {"Si": [1.73], "Rh": [1.88, 1.91, 1.96]}, "guest_Voronoi_volume_A3": 9.6, "largest_move_of_the_host_A": 0.33, "guest_Bader_charge_e": -1.29, "segregation_energy_eV": -0.87}}, {"form": "interstitial, 2.2 Å from the plane", "such_places_per_nm2": 4.0, "r²SCAN": {"nearest_site_of_the_clean_cell_A": 1.87, "guest_to_neighbours_A": {"Rh": [1.99, 1.99, 1.99, 2.01, 2.01, 2.01]}, "guest_Voronoi_volume_A3": 8.0, "largest_move_of_the_host_A": 0.13, "guest_Bader_charge_e": -0.91, "segregation_energy_eV": -0.48}}, {"form": "interstitial, 2.1 Å from the plane", "such_places_per_nm2": 11.99, "r²SCAN": {"nearest_site_of_the_clean_cell_A": 1.81, "guest_to_neighbours_A": {"Rh": [1.97, 1.99, 1.99, 2.0, 2.02, 2.17]}, "guest_Voronoi_volume_A3": 8.4, "largest_move_of_the_host_A": 0.33, "guest_Bader_charge_e": -0.91, "segregation_energy_eV": -0.47}}, {"form": "interstitial, 1.7 Å from the plane", "such_places_per_nm2": 4.0, "r²SCAN": {"nearest_site_of_the_clean_cell_A": 1.62, "guest_to_neighbours_A": {"Rh": [1.85, 1.86, 1.86, 1.87]}, "guest_Voronoi_volume_A3": 9.8, "largest_move_of_the_host_A": 0.24, "guest_Bader_charge_e": -0.79, "segregation_energy_eV": -0.35}}], "lowest_form": {"segregation_energy_eV": {"r²SCAN": -1.06, "PBEsol": -0.85, "RPBE": -0.93}, "agreement": "The methods agree on the sign. In r²SCAN, PBEsol and RPBE the interface binds the guest. They span 0.21 eV, or 20% of the largest."}, "cohesion": {"method": "The cell is parted between its two materials by 13 Å of vacuum, with a dipole correction, and relaxed. The change in the work of separation is the guest's energy on the faces less that in its lowest form at the interface (Rice and Wang's measure), so a positive one strengthens it and a negative one embrittles it. This is ideal brittle parting, with no plasticity, and it matters only as far as the guest gathers there. r²SCAN relaxed 4 of the potential's forms on the faces. The two materials stay joined at the cell's second interface.", "lab_check": "This sort missed its lab check, of the sign of a guest's effect on adhesion. With the guest in the lowest form that counted on either face, r²SCAN (in some cases r²SCAN+rVV10) had the right sign in 12 of 13 cases where it lowers a measured adhesion, and in 6 of 11 where it raises one (3 of 11 before we found values on oxides' faces unsound, and stopped counting them). With the guest kept on the wire's face those were 9 of 13 and 9 of 11. Most of the measurements are loose, and a bare face can be far more reactive than a real one.", "doubts": ["Some of these results are doubtful; see the notes after them."], "with_the_guest_on_the_face_of_the_wire": {"form": "added, 1.1 Å beyond the outermost plane of the face of Rh", "r²SCAN": {"guest_to_neighbours_A": {"Rh": [1.88, 1.89, 1.89]}, "largest_move_of_the_host_A": 0.11, "guest_Bader_charge_e": -0.72, "change_in_work_function_eV": 0.13, "segregation_energy_eV": -2.22}, "change_in_work_of_separation_eV_per_guest": {"r²SCAN": -1.16, "PBEsol": -1.38, "RPBE": -1.24}, "at_this_coverage": {"r²SCAN": {"J_m2": -0.25, "percent_of_the_clean_work": -5.6}}, "agreement": "The methods agree on the sign. In r²SCAN, PBEsol and RPBE it lowers the work of this parting, which isn't the easiest. They span 0.22 eV, or 16% of the largest."}, "with_the_guest_on_the_face_of_the_other_material": {"form": "added, 1.0 Å beyond the outermost plane of the face of SiC", "r²SCAN": {"guest_to_neighbours_A": {"Si": [1.86, 1.86, 1.86], "C": [2.56, 2.56, 2.56]}, "largest_move_of_the_host_A": 0.25, "guest_Bader_charge_e": -2.13, "change_in_work_function_eV": -0.11, "segregation_energy_eV": -2.86}, "change_in_work_of_separation_eV_per_guest": {"r²SCAN": -1.81, "PBEsol": -2.3, "RPBE": -2.0}, "at_this_coverage": {"r²SCAN": {"J_m2": -0.39, "percent_of_the_clean_work": -8.8}}, "agreement": "The methods agree on the sign. In r²SCAN, PBEsol and RPBE it lowers the work of separation of the interface. They span 0.49 eV, or 21% of the largest."}, "notes_on_the_results": {"doubts": ["In r²SCAN, PBEsol and RPBE, on the faces, the cell without the guest is magnetic, and the guest can change its moments.", "The clean Rh parts more easily within itself, so this isn't where the joint would break, and its own atoms may also gain by staying on the other face."]}}, "structure": {"about": "The lowest form at the interface, relaxed in r²SCAN, in Å, from the guest outwards. The interface is normal to z.", "cell": [[8.062, 4.654, 0.0], [-8.062, 4.654, 0.0], [0.0, 0.0, 25.422]], "atoms": "N 0.00 0.00 0.00; Rh 0.00 0.00 1.88; Rh 1.44 0.81 -0.93; Rh -1.42 0.84 -0.93; Rh -0.02 -1.65 -0.93; Rh -1.35 -2.33 1.29; Rh -1.34 2.33 1.29; Rh 2.69 -0.01 1.29; Rh 1.36 2.36 1.29; Rh 1.36 -2.36 1.29; Rh -2.72 0.00 1.29; Rh 0.00 3.13 -0.94; Rh 2.71 -1.56 -0.94; Rh -2.71 -1.57 -0.94; Rh 0.01 1.55 -3.14; Rh -1.35 -0.77 -3.14; Rh 1.34 -0.78 -3.14; Si -0.93 1.61 3.55; Si 1.86 0.00 3.55; Si -0.93 -1.62 3.55; C 0.00 -0.01 4.13; Rh -4.05 0.76 -0.92; Rh 4.05 0.77 -0.91; Rh -2.71 1.56 -3.12; Rh 2.71 1.56 -3.12; Rh 0.00 -3.13 -3.12; Rh 4.04 2.31 1.27; Rh 4.04 -2.31 1.27; Si 1.77 3.05 3.50; Si -3.53 -0.01 3.50; Si 1.77 -3.06 3.50; Rh 4.02 -0.76 -3.11; Rh -1.35 3.87 -3.11; Rh -2.67 -3.11 -3.11; Rh 1.34 3.88 -3.11; Rh -4.03 -0.78 -3.12; C 0.00 3.11 4.21; C 2.69 1.55 4.21; C -2.70 1.55 4.21; C 2.69 -1.56 4.21; C -2.70 -1.56 4.21; C 0.00 -3.12 4.21; Rh 0.00 0.00 -5.30; Rh -5.37 0.00 1.36; Rh 5.37 0.00 1.40; Rh 5.36 -1.53 -0.91; Rh -5.38 -1.53 -0.92; Si 4.45 1.59 3.49; Si 4.45 -1.60 3.49; Rh 1.35 2.32 -5.31; Rh -2.69 0.00 -5.31; Rh 1.34 -2.33 -5.31; Rh -1.35 2.33 -5.31; Rh 2.69 0.00 -5.31; Rh -1.34 -2.34 -5.31; Si 0.00 0.00 6.03; Rh -5.37 1.55 -3.12; C 5.37 0.00 4.04; C -5.37 -0.01 4.05; Rh -6.70 0.77 -0.92; Rh 6.70 0.75 -0.91; Si 0.00 3.10 6.07; Si 2.69 1.55 6.07; Si -2.69 1.55 6.07; Si -2.69 -1.56 6.07; Si 2.69 -1.56 6.07; Si 0.00 -3.11 6.07; C 0.89 1.54 6.67; C -1.78 -0.01 6.67; C 0.89 -1.55 6.67; Rh 0.00 4.64 -5.31; Rh 4.02 -2.33 -5.31; Rh -4.02 -2.32 -5.31; Rh 5.37 0.00 -5.30; Rh -5.37 0.00 -5.30; C -1.80 3.11 6.66; C 3.60 0.00 6.66; C -1.80 -3.12 6.66; Rh 1.34 0.77 -7.50; Rh -1.34 0.77 -7.50; Rh 0.00 -1.55 -7.50; Si 7.22 0.00 3.49; Si 5.37 -0.01 6.01; Si -5.37 -0.01 6.01; Rh 0.00 3.10 -7.48; Rh 2.69 -1.55 -7.48; Rh -2.69 -1.56 -7.48; Rh 8.04 0.00 1.27; C -4.49 1.53 6.67; C -4.49 -1.55 6.67; Rh -2.69 3.10 -7.50; Rh 4.03 0.77 -7.50; Rh 2.69 3.10 -7.50; Rh -4.03 0.77 -7.50; Si 0.89 1.54 8.56; Si -1.78 -0.01 8.56; Si 0.89 -1.55 8.56; Si -1.80 3.11 8.55; Si 3.59 -0.01 8.55; Si -1.80 -3.12 8.55; C -0.90 1.56 9.17; C 1.81 -0.01 9.17; C -0.90 -1.57 9.17; C -7.15 -0.01 6.67; Si -4.48 1.54 8.56; Si -4.48 -1.55 8.56; Rh 0.00 1.56 -9.66; Rh -1.35 -0.79 -9.66; Rh 1.36 -0.78 -9.66; C 1.78 3.09 9.17; C -3.57 -0.01 9.17; C 1.79 -3.10 9.17; Rh 6.72 0.77 -7.50; Rh -6.72 0.77 -7.50; Rh 2.69 1.55 -9.72; Rh -2.69 1.55 -9.72; Rh 0.00 -3.11 -9.72; C 4.47 1.56 9.16; C 4.47 -1.57 9.16; Rh 1.33 3.86 -9.66; Rh -4.02 -0.78 -9.66; Rh -1.33 3.87 -9.66; Rh 2.68 -3.09 -9.66; Rh 4.02 -0.79 -9.67; Rh -2.69 -3.09 -9.67; Si -7.16 -0.01 8.56; Si -0.89 1.54 11.07; Si 1.79 -0.01 11.07; Si -0.89 -1.55 11.07; C 0.00 -0.01 11.56; Si 1.79 3.10 11.07; Si -3.59 -0.01 11.07; Si 1.80 -3.11 11.07; C 7.18 -0.01 9.16; Rh 0.00 -0.01 -11.80; Si 4.48 1.54 11.07; Si 4.48 -1.55 11.07; C -2.69 1.55 11.69; C 2.69 1.55 11.69; C 0.00 -3.11 11.69; C 0.00 3.10 11.71; C -2.69 -1.56 11.71; C 2.69 -1.56 11.71; Rh -1.35 2.31 -11.87; Rh 2.68 0.01 -11.87; Rh -1.33 -2.33 -11.87; Rh 1.36 2.32 -11.87; Rh -2.70 0.01 -11.87; Rh 1.34 -2.35 -11.87; C -5.37 -0.01 11.56; C 5.38 -0.01 11.56; Rh -4.02 2.32 -11.87; Rh 4.03 2.31 -11.87; Rh -0.01 -4.65 -11.87; Rh -5.37 -0.01 -11.80; Rh 5.38 -0.01 -11.80; Si 7.16 -0.01 11.07"}, "run_times": ["relaxations with the learned potential PET-MAD, which propose the guest's sites, 3 runs (108 to 156 atoms): 52 to 417 s each on 16 vCPUs (AMD EPYC, Intel Xeon).", "r²SCAN relaxation, 13 runs (108 to 157 atoms): 135 to 657 s each on 8 vCPUs (AMD EPYC, Intel Xeon).", "r²SCAN single point, with a search for lower electronic states, in the DFT code, 7 runs (108 to 157 atoms): 35 to 215 s each on one H200.", "PBEsol stresses of the perfect crystal, for its lattice, in the DFT code (1 atoms): 6 s on 16 vCPUs (AMD EPYC).", "PBEsol single point, with a search for lower electronic states, in the DFT code, 2 runs (108 to 109 atoms): 24 to 25 s each on one H100.", "RPBE stresses of the perfect crystal, for its lattice, in the DFT code (1 atoms): 5 s on 16 vCPUs (AMD EPYC).", "RPBE single point, with a search for lower electronic states, in the DFT code, 8 runs (108 to 157 atoms): 23 to 99 s each on one H200.", "r²SCAN single point, with a search for lower electronic states, in the DFT code, 7 runs (156 to 157 atoms): 989 to 1,440 s each on 16 vCPUs (AMD EPYC).", "PBEsol single point, with a search for lower electronic states, in the DFT code, 6 runs (156 to 157 atoms): 29 to 107 s each on one H200.", "r²SCAN relaxation, 5 runs (156 to 157 atoms): 33 to 46 s each on one H200.", "r²SCAN relaxation, 2 runs (157 atoms): 1,729 to 3,770 s each on 16 vCPUs (AMD EPYC, Intel Xeon).", "r²SCAN relaxation, in which at least one calculation stopped for want of memory: 1,169 s on 16 vCPUs (AMD EPYC)."]}